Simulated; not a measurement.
{"title": "HCl turning OH into H₂O, on hydroxylated monoclinic HfO₂(-111), with 2.3 terminal OH and 2.3 bridging OH per nm²", "sort": "an anion's removal by an acid", "process": "chemical etching, by neutral molecules or atoms in a vacuum, with no ions, light or solvent", "equation": "*Hf + *OH + HCl(g) → *Hf–Cl + H₂O(g)", "notation": "A star marks an atom that is bound to the rest of the solid, a dot a dangling bond, and (g) one molecule or atom in the gas.", "surface": "hydroxylated monoclinic HfO₂(-111), with 2.3 terminal OH and 2.3 bridging OH per nm².", "molecules": ["HCl, hydrogen chloride"], "series": [{"series": "A molecule parts over two of the surface's atoms (the proton's relay: none; the surface: hydroxylated monoclinic HfO₂(-111), with 2.3 terminal OH and 2.3 bridging OH per nm²; the atoms to which its halves are drawn: Hf and OH)", "what_changes": "the etchant", "here": "HCl"}, {"series": "A molecule parts over two of the surface's atoms (the etchant: HCl; the surface: hydroxylated monoclinic HfO₂(-111), with 2.3 terminal OH and 2.3 bridging OH per nm²; the atoms to which its halves are drawn: Hf and OH)", "what_changes": "the proton's relay", "here": "none"}, {"series": "A molecule parts over two of the surface's atoms (the etchant: HCl; the proton's relay: none; the atoms to which its halves are drawn: a cation and OH)", "what_changes": "the surface and its site", "here": "hydroxylated monoclinic HfO₂(-111), with 2.3 terminal OH and 2.3 bridging OH per nm²; Hf and OH"}], "method": {"slab": "The slab was cut from the bulk crystal, with 3 trilayers, of which the lowest is held. Water was split on it, at places that were sought with the learned potential PET-MAD and ranked in r²SCAN+rVV10. Its back has the same ending, which is held too. For this record DFT relaxed all but the 45 held atoms of the slab's 126 (Hf₃₆H₁₂O₇₈), in a periodic cell of 11.87 by 12.09 Å at 114° (1.31 nm²) that is 27.5 Å high.", "dft": "Plane-wave PAW DFT, with a cutoff of 540 eV (around which the plane waves fade out), the Γ point alone, Gaussian smearing of 0.01 eV and a dipole correction. Each gas is one molecule in a box, at the same cutoff. Structures were converged on r²SCAN+rVV10's own forces, to 0.03 eV/Å unless a doubt says otherwise, by our optimiser, in which a learned potential only chooses the next point. Each energy is then a single point with a search for lower electronic states, magnetic ones included. The values in HSE06-D3(BJ), rev-vdW-DF2, RPBE and ωB97M-V are such single points on r²SCAN+rVV10's structures, and not those methods' own minima or saddles. RPBE has no dispersion term, so can put a state that dispersion binds, as it does a large adsorbed molecule, far too high.", "search": "Paths were searched with the potential PET-MAD (PET-MAD-S 1.6, learned from r²SCAN without spin), with D3(BJ) added. From 9 choices of reacting atoms it relaxed 162 poses with the bonds half made, tried to climb from 17 of them to saddles, and drove the bonds from 16 other starts, and found 22 paths, repeats included. The choices were of these sorts: over two bonded atoms; over two atoms that aren't bonded. 6 of the lowest paths were then tried in DFT. The record gives one that runs downhill from the gas if there is one, and otherwise the lowest, preferring those without side reactions. Each saddle has a negative curvature in DFT, and was followed down on both sides. A lower path, or another reaction altogether, may exist. Any barrier between the gas and the path's start wasn't searched for in DFT. Beside those counts, a second search from 29 new starts, with another learned potential, offered DFT two further paths.", "zero_point_terms": "They are harmonic, from the vibrations of 18 atoms at and around the reacting bonds, with all the others held.", "warnings": "The optimiser's points go through the program's interface for dynamics, which can warn of a trajectory's energy whenever the search jumps to an unrelated structure. A real change of electronic state at a given structure shows against its single point, and is then listed as a doubt."}, "known_errors": ["This sort of step hasn't been checked against measurements. Where 17 saddles from the same search were set against experiments, mostly for small molecules on silicon and metals, r²SCAN+rVV10's energy from the gas was off by 0.38 eV on average (70% of their mean size), and too low in 16.", "In a random 44 steps with a whole barrier, a harder search from another seed moved that by a mean 0.04 eV (3%), and lowered no highest saddle by over 0.05 eV, but in two it found only a barrier 0.3 or 0.5 eV (5 or 48%) higher. Of eight with a partial or stray path, it lowered one by 1.05 eV (75% of those barriers' mean). Of 11 with no barrier, it gave a saddle in one. ", "Energies are electronic ones, extrapolated to no smearing, with no zero-point, thermal or entropy terms and no spin–orbit coupling. They hold for this slab and coverage, and the slab's size wasn't varied for this case."], "doubts": ["A terminal OH can lean over to bridge two Hf at almost no change of energy, so an adsorbate can move it. On the like face of ZrO₂ every OH is bridging.", "Some of these results are doubtful; see the notes after them."], "reacting_bonds": {"mechanism_searched": "The molecule's Cl goes to Hf. Its H goes to OH, which leaves as H₂O.", "site_and_mechanism": "over two atoms that aren't bonded", "bonds_to_form": ["Hf100–Cl127", "O116–H128"], "bonds_to_break": ["Cl127–H128"], "bonds_free_to_break_or_stay": ["O116–Hf91", "O116–Hf107"]}, "outcome": "One saddle was found on the path. The step's largest rise is from the path's end to the products apart.", "values": [{"quantity": "barrier", "definition": "The energy of the saddle less that of the path's start.", "eV": {"r²SCAN+rVV10": 0.05, "HSE06-D3(BJ)": 0.07, "rev-vdW-DF2": 0.05, "RPBE": 0.11, "ωB97M-V": 0.16}, "agreement": "The slab's 4 methods with dispersion span 0.11 eV.", "zero_point_term_to_add_eV": {"r²SCAN+rVV10": -0.06}}, {"quantity": "saddle's energy from the gas", "definition": "The energy of the saddle less that of the reactants apart. It's negative where the saddle lies below the gas's level.", "eV": {"r²SCAN+rVV10": -0.56, "HSE06-D3(BJ)": -0.53, "rev-vdW-DF2": -0.46, "RPBE": 0.12, "ωB97M-V": -0.43}, "agreement": "The slab's 4 methods with dispersion agree on the sign, and span 0.13 eV, or 23% of r²SCAN+rVV10's value. RPBE, without dispersion, has the opposite sign to r²SCAN+rVV10.", "zero_point_term_to_add_eV": {"r²SCAN+rVV10": 0.01}}, {"quantity": "reverse barrier, with further reactions", "definition": "The energy of the saddle less that of the path's end. It isn't that of the equation as written, since other bonds have changed too (in the path's end, H119–O122 formed, and O116–H119 parted).", "eV": {"r²SCAN+rVV10": 0.86, "HSE06-D3(BJ)": 0.9, "rev-vdW-DF2": 0.76, "RPBE": 0.77, "ωB97M-V": 0.98}, "agreement": "The slab's 4 methods with dispersion span 0.22 eV, or 26% of r²SCAN+rVV10's value.", "zero_point_term_to_add_eV": {"r²SCAN+rVV10": -0.17}}, {"quantity": "largest rise, with further reactions", "definition": "Each method's own largest rise from one state to a later one, between the reactants and the products, among the states that it calculated. In r²SCAN+rVV10 it's from the path's end to the products apart. In r²SCAN+rVV10 its surface after the step lies 2.20 eV above the lowest product found, so a better way to the gas may need up to that much less. It isn't that of the equation as written, since other bonds have changed too (in the path's end, H119–O122 formed, and O116–H119 parted).", "eV": {"r²SCAN+rVV10": 3.06, "HSE06-D3(BJ)": 2.95, "rev-vdW-DF2": 2.79, "RPBE": 2.05, "ωB97M-V": 3.15}, "agreement": "The slab's 4 methods with dispersion span 0.36 eV, or 12% of r²SCAN+rVV10's value.", "zero_point_term_to_add_eV": {"r²SCAN+rVV10": -0.14}}, {"quantity": "adsorption energy", "definition": "The energy of the path's start less that of the reactants apart. It's negative where the gas binds, before it reacts. Only places near the reacting sites were searched.", "eV": {"r²SCAN+rVV10": -0.61, "HSE06-D3(BJ)": -0.6, "rev-vdW-DF2": -0.51, "RPBE": 0.01, "ωB97M-V": -0.59}, "agreement": "The slab's 4 methods with dispersion agree on the sign, and span 0.10 eV, or 16% of r²SCAN+rVV10's value.", "zero_point_term_to_add_eV": {"r²SCAN+rVV10": 0.06}}, {"quantity": "reaction energy", "definition": "The energy of the products apart less that of the reactants apart. It's negative where the step releases energy. The surface after was relaxed from this path's end, and may not be in its lowest form.", "eV": {"r²SCAN+rVV10": 1.64, "HSE06-D3(BJ)": 1.52, "rev-vdW-DF2": 1.58, "RPBE": 1.4, "ωB97M-V": 1.74}, "agreement": "The slab's 4 methods with dispersion agree on the sign, and span 0.22 eV, or 13% of r²SCAN+rVV10's value. RPBE, without dispersion, has the same sign as r²SCAN+rVV10.", "zero_point_term_to_add_eV": {"r²SCAN+rVV10": 0.03}}, {"quantity": "reaction energy to the lowest product found", "definition": "The same equation's energy, to the lowest product found, which a separate search for this surface's adsorbed forms had reached, and DFT relaxed again here. No path to that product was calculated. This case's series take this value. Its route or site: over two atoms that aren't bonded. In it Hf92 is bonded to O104, O112, O73, O82, O121, O88 and O86; Hf97 is bonded to O95, O88, O105, O85, O109, O78 and Cl127; Hf108 is bonded to O82, O87, O110, O113, O121, O95 and O123; Cl127 is bonded to Hf97. The lowest product also has Hf92–O121, Hf106–O122, Hf108–O121 and Hf108–O123 formed, and Hf97–O121 parted, which its energy includes.", "eV": {"r²SCAN+rVV10": -0.55, "HSE06-D3(BJ)": -0.55, "rev-vdW-DF2": -0.43, "RPBE": -0.23, "ωB97M-V": -0.7}, "agreement": "The slab's 4 methods with dispersion agree on the sign, and span 0.27 eV, or 49% of r²SCAN+rVV10's value. RPBE, without dispersion, has the same sign as r²SCAN+rVV10."}, {"quantity": "reaction energy before anything leaves, with further reactions", "definition": "The energy of the path's end less that of the reactants apart. It isn't that of the equation as written, since other bonds have changed too (in the path's end, H119–O122 formed, and O116–H119 parted).", "eV": {"r²SCAN+rVV10": -1.41, "HSE06-D3(BJ)": -1.43, "rev-vdW-DF2": -1.21, "RPBE": -0.65, "ωB97M-V": -1.41}, "agreement": "The slab's 4 methods with dispersion agree on the sign, and span 0.22 eV, or 16% of r²SCAN+rVV10's value. RPBE, without dispersion, has the same sign as r²SCAN+rVV10.", "zero_point_term_to_add_eV": {"r²SCAN+rVV10": 0.17}}, {"quantity": "desorption energy of what leaves, with further reactions", "definition": "The energy of the products apart less that of the path's end. It includes the surface's relaxation afterwards, and no barrier to it was searched for. In r²SCAN+rVV10 its surface after the step lies 2.20 eV above the lowest product found, so a better way to the gas may need up to that much less. It isn't that of the equation as written, since other bonds have changed too (in the path's end, H119–O122 formed, and O116–H119 parted).", "eV": {"r²SCAN+rVV10": 3.06, "HSE06-D3(BJ)": 2.95, "rev-vdW-DF2": 2.79, "RPBE": 2.05, "ωB97M-V": 3.15}, "agreement": "The slab's 4 methods with dispersion agree on the sign, and span 0.36 eV, or 12% of r²SCAN+rVV10's value. RPBE, without dispersion, has the same sign as r²SCAN+rVV10.", "zero_point_term_to_add_eV": {"r²SCAN+rVV10": -0.14}}], "rate_constants": {"about": "log₁₀ of rates in s⁻¹ over one saddle at one site, by harmonic transition-state theory. Each takes its method's energies, and r²SCAN+rVV10's quantum vibrations of the atoms that the zero-point terms cover, with those under 50 cm⁻¹ raised to that. The spread is that of the methods with dispersion. It isn't the whole error, since tunnelling, other paths, anharmonic motion and the other atoms' entropy are left out. None is given where a barrier is too low for the theory, or from a molecule that the method binds by under 3kT. They haven't been checked against measurements, and aren't rates of growth or etching.", "tables": [{"of": "From the path's start over the saddle. The molecule can desorb instead, so this doesn't rank gases by how readily they react. The products lie above this saddle, so the whole step can be far slower.", "rates": [{"celsius": 25, "log10_per_second": {"r²SCAN+rVV10": null, "HSE06-D3(BJ)": null, "rev-vdW-DF2": null, "RPBE": null, "ωB97M-V": 10.5}}, {"celsius": 250, "log10_per_second": {"r²SCAN+rVV10": null, "HSE06-D3(BJ)": null, "rev-vdW-DF2": null, "RPBE": null, "ωB97M-V": 11.2}}, {"celsius": 600, "log10_per_second": {"r²SCAN+rVV10": null, "HSE06-D3(BJ)": null, "rev-vdW-DF2": null, "RPBE": null, "ωB97M-V": 11.6}}]}]}, "notes": ["In the potential, 10 of the 22 paths that were found reached the product with no saddle."], "states": {"about": "All of these are r²SCAN+rVV10's, unless a key names another method. An atom's number is its place in the cell, and a bonded neighbour is any atom within about 1.3 times the sum of the covalent radii, which at a saddle can be a mere contact. Energies count from the surface before the step, with any arriving gas far away. An imaginary wavenumber is from DFT's curvature along a direction that the optimiser's model gave, so its size is a lower limit. Stiff vibrations are the harmonic ones above 1300 cm⁻¹, of the atoms around the reacting bonds alone. A slab's gap and edges are those of the whole thin slab at its k-points, surface states and underside included, so they aren't the material's own. Where a molecule has no bound empty level, its LUMO is a state of its box. The dipole is the whole cell's, and is positive where its positive end is on top.", "in_order": [{"state": "the surface before the step", "is": "a minimum", "lengths_Å": {"O116–Hf91": 2.17, "O116–Hf107": 2.12}, "stiff_vibrations_per_cm": [3176], "bonded_neighbours_Å": {"Hf91": "O103 2.07, O113 2.08, O83 2.16, O116 2.17, O74 2.18, O87 2.20, O89 2.24", "Hf100": "O79 1.98, O103 2.10, O112 2.12, O94 2.13, O109 2.16, O88 2.24", "Hf107": "O83 1.99, O96 2.05, O116 2.12, O85 2.13, O109 2.16, O114 2.23", "O116": "H119 0.99, Hf107 2.12, Hf91 2.17"}, "bader_charges_e": {"Hf91": 2.72, "Hf100": 2.69, "Hf107": 2.72, "O116": -1.32}, "gap_eV": {"r²SCAN+rVV10": 4.86, "HSE06-D3(BJ)": 5.98}, "band_edges_from_the_vacuum_eV": {"r²SCAN+rVV10": {"highest_filled": -7.01, "lowest_empty": -2.15}, "HSE06-D3(BJ)": {"highest_filled": -7.74, "lowest_empty": -1.76}}, "dipole_e_Å": 0.01}, {"state": "the arriving gas", "is": "a molecule of HCl", "lengths_Å": {"Cl127–H128": 1.28}, "stiff_vibrations_per_cm": [2974], "bonded_neighbours_Å": {"Cl127": "H128 1.28", "H128": "Cl127 1.28"}, "bader_charges_e": {"Cl127": -0.29, "H128": 0.29}, "homo_lumo_gap_eV": {"r²SCAN+rVV10": 7.77, "HSE06-D3(BJ)": 8.29}}, {"state": "the path's start", "is": "a minimum", "energy_eV": -0.61, "lengths_Å": {"Hf100–Cl127": 3.01, "O116–H128": 1.96, "Cl127–H128": 1.32, "O116–Hf91": 2.23, "O116–Hf107": 2.16}, "stiff_vibrations_per_cm": [2482, 3161], "bonded_neighbours_Å": {"Hf91": "O103 2.05, O113 2.08, O83 2.16, O74 2.16, O87 2.19, O89 2.23, O116 2.23", "Hf100": "O79 2.00, O103 2.11, O112 2.12, O94 2.13, O109 2.16, O88 2.25, Cl127 3.01", "Hf107": "O83 1.99, O96 2.04, O85 2.11, O109 2.12, O116 2.16, O114 2.22", "O116": "H119 1.00, Hf107 2.16, Hf91 2.23", "Cl127": "H128 1.32, Hf100 3.01", "H128": "Cl127 1.32"}, "bader_charges_e": {"Hf91": 2.72, "Hf100": 2.7, "Hf107": 2.72, "O116": -1.33, "Cl127": -0.39, "H128": 0.39, "sum over the atoms from the gas": 0.0}, "gap_eV": {"r²SCAN+rVV10": 4.83, "HSE06-D3(BJ)": 5.96}, "dipole_e_Å": -0.02}, {"state": "the saddle", "is": "a saddle", "energy_eV": -0.56, "lengths_Å": {"Hf100–Cl127": 2.96, "O116–H128": 1.35, "Cl127–H128": 1.49, "O116–Hf91": 2.33, "O116–Hf107": 2.22}, "angles_deg": {"H128–Cl127–Hf100": 87, "Cl127–H128–O116": 173, "Hf91–O116–H128": 109, "Hf107–O116–H128": 110}, "imaginary_wavenumber_per_cm": 393, "stiff_vibrations_per_cm": [3093], "bonded_neighbours_Å": {"Hf91": "O103 2.03, O113 2.07, O74 2.13, O83 2.16, O87 2.17, O89 2.22, O116 2.33", "Hf100": "O79 2.02, O103 2.11, O112 2.13, O94 2.14, O109 2.15, O88 2.26, Cl127 2.96", "Hf107": "O83 1.99, O96 2.04, O85 2.08, O109 2.10, O114 2.21, O116 2.22", "O116": "H119 1.00, Hf107 2.22, Hf91 2.33", "Cl127": "H128 1.49, Hf100 2.96", "H128": "Cl127 1.49"}, "bader_charges_e": {"Hf91": 2.71, "Hf100": 2.71, "Hf107": 2.71, "O116": -1.3, "Cl127": -0.59, "H128": 0.51}, "gap_eV": {"r²SCAN+rVV10": 4.68, "HSE06-D3(BJ)": 5.8}, "dipole_e_Å": -0.17}, {"state": "the path's end", "is": "a minimum", "energy_eV": -1.41, "lengths_Å": {"Hf100–Cl127": 2.5, "O116–H128": 0.97, "Cl127–H128": 2.69, "O116–Hf91": 2.28, "O116–Hf107": 2.19}, "stiff_vibrations_per_cm": [1363, 3208, 3606], "bonded_neighbours_Å": {"Hf91": "O103 2.03, O113 2.08, O74 2.15, O83 2.16, O87 2.17, O89 2.23, O116 2.28", "Hf100": "O103 2.14, O79 2.14, O112 2.14, O94 2.15, O109 2.17, O88 2.27, Cl127 2.50", "Hf107": "O83 1.99, O96 2.07, O109 2.07, O85 2.09, O116 2.19, O114 2.22", "O116": "H128 0.97, Hf107 2.19, Hf91 2.28", "Cl127": "Hf100 2.50", "H128": "O116 0.97"}, "bader_charges_e": {"Hf91": 2.71, "Hf100": 2.72, "Hf107": 2.71, "O116": -1.31, "Cl127": -0.73, "H128": 0.61}, "gap_eV": {"r²SCAN+rVV10": 4.27, "HSE06-D3(BJ)": 5.26}, "dipole_e_Å": -0.2, "other_bonds_since_the_reactants": "H119–O122 formed, and O116–H119 parted"}, {"state": "the surface after the step", "is": "a minimum", "lengths_Å": {"Hf100–Cl127": 2.45}, "bonded_neighbours_Å": {"Hf91": "O103 2.03, O113 2.05, O74 2.07, O87 2.08, O83 2.13, O89 2.21", "Hf100": "O94 2.12, O112 2.14, O79 2.17, O103 2.17, O88 2.26, O109 2.28, Cl127 2.45", "Hf107": "O85 1.98, O109 2.00, O83 2.01, O96 2.05, O114 2.17", "Cl127": "Hf100 2.45"}, "bader_charges_e": {"Hf91": 2.66, "Hf100": 2.71, "Hf107": 2.67, "Cl127": -0.71}, "gap_eV": {"r²SCAN+rVV10": 3.7, "HSE06-D3(BJ)": 4.68}, "band_edges_from_the_vacuum_eV": {"r²SCAN+rVV10": {"highest_filled": -6.94, "lowest_empty": -3.24}, "HSE06-D3(BJ)": {"highest_filled": -7.55, "lowest_empty": -2.87}}, "dipole_e_Å": -0.45}, {"state": "the leaving gas", "is": "a molecule of H₂O", "lengths_Å": {"O116–H128": 0.96}, "stiff_vibrations_per_cm": [1641, 3810, 3912], "bonded_neighbours_Å": {"O116": "H128 0.96, H119 0.96", "H128": "O116 0.96"}, "bader_charges_e": {"O116": -1.13, "H128": 0.57}, "homo_lumo_gap_eV": {"r²SCAN+rVV10": 7.22, "HSE06-D3(BJ)": 7.97}}]}, "structures": {"about": "Positions in Å of the reacting groups and the atoms that hold them, with the vacuum along +z. The minima and saddles are r²SCAN+rVV10's. The slab is periodic in its plane, so two bonded atoms may be printed a cell apart.", "the path's start": "O74 2.44 9.15 12.35; O79 -1.06 6.67 12.87; O83 0.41 9.93 13.57; O85 -2.42 10.91 13.91; O87 3.21 7.21 13.91; O88 -3.19 7.33 14.10; O89 3.09 11.01 14.08; Hf91 2.14 9.03 14.49; O94 -0.01 5.07 14.77; O96 0.65 12.42 14.75; Hf100 -1.12 6.89 14.86; O103 0.91 7.46 14.94; Hf107 -0.62 10.84 15.00; O109 -1.55 8.96 15.32; O112 -2.35 5.32 15.58; O113 3.91 9.02 15.58; O114 -1.69 12.71 15.57; O116 1.00 9.99 16.15; H119 1.53 10.74 16.55; O122 2.35 12.30 16.73; Cl127 -0.42 7.51 17.72; H128 0.20 8.53 17.17", "the saddle": "O74 2.45 9.14 12.33; O79 -1.07 6.67 12.88; O83 0.44 9.96 13.56; O85 -2.44 10.93 13.90; O87 3.23 7.21 13.90; O88 -3.20 7.32 14.11; O89 3.08 11.01 14.08; Hf91 2.17 9.01 14.45; O94 -0.01 5.08 14.77; O96 0.65 12.41 14.77; Hf100 -1.12 6.90 14.89; O103 0.92 7.46 14.86; Hf107 -0.65 10.85 14.96; O109 -1.56 8.98 15.24; O112 -2.35 5.32 15.59; O113 3.90 9.02 15.58; O114 -1.69 12.71 15.56; O116 0.94 9.93 16.20; H119 1.47 10.65 16.64; O122 2.34 12.20 16.72; Cl127 -0.26 7.77 17.59; H128 0.41 8.92 16.93", "the path's end": "O74 2.44 9.14 12.34; O79 -1.07 6.66 12.89; O83 0.45 10.00 13.56; O85 -2.44 10.95 13.90; O87 3.22 7.21 13.91; O88 -3.19 7.32 14.14; O89 3.09 11.01 14.08; Hf91 2.15 9.02 14.47; O94 -0.02 5.07 14.78; O96 0.68 12.43 14.87; Hf100 -1.14 6.89 15.02; O103 0.92 7.47 14.92; Hf107 -0.65 10.85 14.97; O109 -1.55 9.01 15.25; O112 -2.39 5.24 15.56; O113 3.90 9.03 15.59; O114 -1.69 12.72 15.56; O116 0.97 9.99 16.16; H119 1.85 11.35 16.78; O122 2.39 12.19 16.81; Cl127 -0.84 7.16 17.49; H128 0.66 9.26 16.73"}, "notes_on_the_results": {"doubts": ["By the path's end, H119–O122 formed, and O116–H119 parted too. The equation doesn't show that, and the energies include it.", "Another proposed path, which might be lower, came to nothing in DFT. A fragment took another site first.", "One of the potential's lowest adsorbed complexes reacted as DFT relaxed it, by this step or another, so there may be a way with no barrier."]}, "run_times": ["search for the step's paths with the learned potential PET-MAD and D3(BJ) (128 atoms): 2,934 s on 16 vCPUs (AMD EPYC).", "starts for a second search with the learned potential PET-MAD and D3(BJ) (128 atoms): 219 s on 8 vCPUs (Intel Xeon).", "searches for saddles and their ends with a learned potential, and not DFT (128 atoms): 37 s on one shared H100.", "single points on a second search's paths with the learned potential PET-MAD and D3(BJ) (128 atoms): 159 s on 4 vCPUs (AMD EPYC).", "r²SCAN+rVV10 relaxation, with the learned potential PET-MAD choosing the steps, 6 runs (125 to 128 atoms): 41 to 202 s each on 16 vCPUs (AMD EPYC, AMD EPYC 9755).", "r²SCAN+rVV10 single point, with a search for lower electronic states, 9 runs (125 to 128 atoms): 95 to 300 s each on 16 vCPUs (AMD EPYC, AMD EPYC 9755).", "r²SCAN+rVV10 relaxation of a molecule in the DFT code, with the learned potential PET-MAD choosing the steps, 2 runs (2 to 3 atoms): 11 to 28 s each on 8 vCPUs (AMD EPYC).", "r²SCAN+rVV10 single point of a molecule in the DFT code, with a search for lower electronic states, 2 runs (2 to 3 atoms): 15 to 20 s each on 8 vCPUs (AMD EPYC).", "r²SCAN+rVV10 search for saddles and their ends in the DFT code, with the learned potential PET-MAD choosing the steps (128 atoms): 3,776 s on 16 vCPUs (AMD EPYC).", "rev-vdW-DF2 single point, with a search for lower electronic states, 2 runs (125 to 126 atoms): 53 to 145 s each on 16 vCPUs (AMD EPYC, AMD EPYC 9755).", "RPBE single point, with a search for lower electronic states, 2 runs (125 to 126 atoms): 41 to 101 s each on 16 vCPUs (AMD EPYC, AMD EPYC 9755).", "HSE06-D3(BJ) single point, with a search for lower electronic states (125 atoms): 21 s on one H100.", "ωB97M-V single point, with a search for lower electronic states (125 atoms): 55 s on one H100.", "rev-vdW-DF2 single point of a molecule in the DFT code, with a search for lower electronic states, 2 runs (2 to 3 atoms): 12 to 17 s each on 8 vCPUs (AMD EPYC).", "RPBE single point of a molecule in the DFT code, with a search for lower electronic states, 2 runs (2 to 3 atoms): 6 to 11 s each on 8 vCPUs (AMD EPYC).", "HSE06-D3(BJ) single point of a molecule in the DFT code, with a search for lower electronic states, 2 runs (2 to 3 atoms): 14 to 16 s each on 8 vCPUs (AMD EPYC).", "ωB97M-V single point of a molecule in the DFT code, with a search for lower electronic states, 2 runs (2 to 3 atoms): 33 to 52 s each on 8 vCPUs (AMD EPYC).", "HSE06-D3(BJ) single point, with a search for lower electronic states (126 atoms): 23 s on one H200.", "ωB97M-V single point, with a search for lower electronic states (126 atoms): 50 s on one H200.", "rev-vdW-DF2 single points on 4 structures in the DFT code, with a search for lower electronic states (128 atoms): 251 s on 16 vCPUs (AMD EPYC).", "RPBE single points on 4 structures in the DFT code, with a search for lower electronic states (128 atoms): 282 s on 16 vCPUs (AMD EPYC).", "HSE06-D3(BJ) single points on 4 structures in the DFT code, with a search for lower electronic states (128 atoms): 72 s on one H200.", "ωB97M-V single points on 4 structures in the DFT code, with a search for lower electronic states (128 atoms): 206 s on one H200.", "r²SCAN+rVV10 force constants by finite differences in the DFT code, 5 runs (125 to 128 atoms): 1,983 to 2,429 s each on 16 vCPUs (AMD EPYC 9755).", "r²SCAN+rVV10 force constants by finite differences in the DFT code, 2 runs (2 to 3 atoms): 27 to 50 s each on 8 vCPUs (AMD EPYC)."]}